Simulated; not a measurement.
{"formula": "AlN", "space_group": "F-43m", "property": "self-trapping of a carrier as a small polaron", "of": {"carrier": "electron"}, "method": {"name": "r²SCAN supercell at one k-point, searched from several distortions in PBEsol, with the carrier's self-interaction avoided by taking its energy from an orbital of the distorted, neutral cell and its forces from a run with a twentieth of it", "program": "VASP 6.6.1, with our DFT code for the permittivities", "known_error": "In 34 cases in oxides and halides, of which only three were free holes, it agreed with measurement on whether a carrier traps itself."}, "notes": ["A starting distortion around a single atom was calculated for Al, and for no other element.", "The remaining notes are on the crystal's structure and ground state.", "The gap in r²SCAN is typically 20 to 30% too narrow, by our tests."], "caution": "The crystal's structure or ground state is in some doubt; see the notes after the results.", "values": {"trapping_energy_eV": 0.0}, "structure": {"cell": {"a": 4.37}, "sites": [["Al", "4a", 0, 0, 0], ["N", "4c", 0.25, 0.25, 0.25]], "relaxed_in": "r²SCAN", "starting_structure": "a calculated one from the Materials Cloud three-dimensional crystals database, as copied in the data set Massive Atomic Diversity"}, "ground_state": {"method": "r²SCAN", "program": "our DFT code", "energy_above_hull_meV_per_atom": 24, "magnetic_order": "none"}, "notes_on_the_results": {"notes": ["The supercell has 72 atoms, and its images lie 9.8 Å apart. In that cell, at one mean-value k-point, away from Γ, VASP relaxed two starting distortions with PBEsol, in which none bound the electron, and then the likeliest of them with r²SCAN. In r²SCAN, at that k-point, the undistorted cell's lowest empty orbital is 61% on Al and 39% on N, counting only what lies within spheres about the atoms, which would miss much of it if it is s-like.", "No self-trapped electron was found. From the likeliest starting structure it spread too far to count as localised in both functionals, even when the forces that it exerts on the atoms were artificially increased. So the trapping energy is given as 0. A large polaron, wider than the cell, isn't ruled out.", "The remaining notes are on the crystal's structure and ground state.", "The crystal lies 24 meV per atom above another structure of this formula, a measured one (COD 9008860) in space group P6_3mc."]}, "run_times": {"this_property": ["Our DFT code, r²SCAN single point (2 atoms, 432 k-points): 3 s on 4 vCPUs (Intel Xeon).", "Our DFT code, r²SCAN DFPT Γ-point phonons, permittivity and Born charges with their ground state (2 atoms, 432 k-points, further k-points of its own for the field's response): 6 s on 4 vCPUs (Intel Xeon)."]}}